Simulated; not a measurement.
{"material": "amorphous Ta₂O₅ on GaSb", "family": "amorphous insulators on silicon, germanium and other cubic channels", "design": {"channel": "GaSb", "host": "Ta", "guest": null, "share": 0.4, "nitrogen": 0}, "what": "one periodic stack of amorphous Ta₂O₅ and GaSb(001), with two interfaces", "formula": "Ga48Ta42O117Sb40", "method": "A stack is periodic, with two abrupt interfaces on GaSb(001), and has no native oxide, interlayer, hydrogen or fixed charge. Both of the channel's faces end in Ga. The insulator has just enough extra anions to take the electrons of the faces' cut bonds. The insulator was melted and quenched between the faces by the learned potential PET-MAD, with every mass set to 25 u, under restraints that keep the channel whole, its back bonds free of anions, the anions apart and the film unpolarised. Then r²SCAN relaxed it for up to about eight steps at one k-point, with the channel's inner planes held, and lined up the two sides by the potentials at their atoms. The insulator's edges are medians over 6 cells of the glass alone, which PET-MAD quenched and r²SCAN relaxed. They are from PBE0 with 1/ε∞ of exact exchange, in one snapshot of PET-MAD's zero-point and 300 K vibrations. The channel's edges are HSE06's at r²SCAN's lattice, with the valence edge raised as spin–orbit coupling raises r²SCAN's. The code is our DFT code, but for the channel's lattice and spin–orbit shift and the glass's ε∞, which are VASP's.", "check_against_measurements": {"summary": "This method failed its check, against internal photoemission from one group on 12 channels and photoemission from seven groups on silicon. Between channels, a change in the insulator's conduction edge over the channel's valence edge was 0.68 eV off (root mean square), where 0.5 was allowed and predicting no change gives 0.70. A change of insulator was 0.69 eV off for electrons, against 0.64, and 0.87 for holes, against 0.92. Without silica, both were about twice as far off as predicting no change. Against internal photoemission, the conduction edges of insulators other than silica lay 0.5 eV too low on silicon, on average, and 0.5 eV too high on germanium. Barriers for holes were 0.7 eV too high on average, and Al₂O₃'s and HfO₂'s on silicon 0.9 to 2.3 eV too high. Nine of the alloy channels weren't compared, SiGe among them. The channel's gap, which the barrier for electrons subtracts, is unchecked, as are the density, the permittivity and the bonds.", "properties": {}}, "caveats": ["The potential feels no long-range field, and it sets where the ions near the interface end up, and so the interface's dipole. Melting eight pairs again in r²SCAN moved their mean barriers by up to 0.7 eV, and the standard errors leave that out.", "A stack has a gap if r²SCAN gives it over 0.3 eV at its one k-point. The others are averaged in, and the mean is unsound if they are the majority.", "By our own rule, a cell is partly crystallised if its cations' strongest Bragg peak is over half a perfect crystal's. Glassy ones have 0.15 to 0.4 of it, and some lie between.", "The hybrid's gaps of these glasses can miss those of real films by about 2 eV either way. Silica's is 9.9 eV against a measured 8.9 (Afanas'ev and Stesmans, 2000)."], "this_stack": {"electron_barrier_ev": 1.564, "hole_barrier_ev": 3.599, "r2scan_gap_at_one_k_point_ev": 1.101}, "mean_of_all_stacks": {"electron_barrier_ev": 1.364, "hole_barrier_ev": 3.799, "percent_with_a_gap": 100.0}, "partly_crystallised": false, "strongest_bragg_peak_of_the_cations": 0.201, "mean_atom_of_the_channel_faces": {"bonds_to_insulator_anions": 2.062, "bonds_to_insulator_cations": 0.0, "bonds_along_the_face": 0.0, "share_with_under_four_bonds": 0.062}, "largest_force_left_ev_angstrom": 0.085, "quench_ps": 13.8, "structure_from_learned_potential": {"lattice_angstrom": [[12.272, 0.0, 0.0], [0.0, 12.272, 0.0], [0.0, 0.0, 33.644]], "sites_fractional": [["Ga", 0.9784, 0.9664, 0.4405], ["Ga", 0.2194, 0.2438, 0.4679], ["Ga", 0.0061, 0.5047, 0.4507], ["Ga", 0.2158, 0.6816, 0.4661], ["Ga", 0.4804, 0.9982, 0.4578], ["Ga", 0.8054, 0.294, 0.4559], ["Ga", 0.5419, 0.5333, 0.4558], ["Ga", 0.7507, 0.7571, 0.4538], ["Sb", 0.125, 0.3666, 0.4103], ["Sb", 0.3585, 0.1313, 0.4159], ["Sb", 0.1392, 0.8531, 0.413], ["Sb", 0.3765, 0.6215, 0.414], ["Sb", 0.6372, 0.3765, 0.4133], ["Sb", 0.8755, 0.1312, 0.4077], ["Sb", 0.6148, 0.8785, 0.4121], ["Sb", 0.8732, 0.6278, 0.4086], ["Ga", 0.0018, 0.2498, 0.363], ["Ga", 0.2477, 0.9985, 0.3674], ["Ga", 0.0024, 0.7503, 0.365], ["Ga", 0.2529, 0.4966, 0.3665], ["Ga", 0.4977, 0.2481, 0.3689], ["Ga", 0.7448, 0.9996, 0.3656], ["Ga", 0.4956, 0.7498, 0.3662], ["Ga", 0.7504, 0.5005, 0.3647], ["Sb", 0.125, 0.125, 0.3192], ["Sb", 0.375, 0.375, 0.3192], ["Sb", 0.125, 0.625, 0.3192], ["Sb", 0.375, 0.875, 0.3192], ["Sb", 0.625, 0.125, 0.3192], ["Sb", 0.875, 0.375, 0.3192], ["Sb", 0.625, 0.625, 0.3192], ["Sb", 0.875, 0.875, 0.3192], ["Ga", 0.0, 0.0, 0.2736], ["Ga", 0.25, 0.25, 0.2736], ["Ga", 0.0, 0.5, 0.2736], ["Ga", 0.25, 0.75, 0.2736], ["Ga", 0.5, 0.0, 0.2736], ["Ga", 0.75, 0.25, 0.2736], ["Ga", 0.5, 0.5, 0.2736], ["Ga", 0.75, 0.75, 0.2736], ["Sb", 0.125, 0.375, 0.228], ["Sb", 0.375, 0.125, 0.228], ["Sb", 0.125, 0.875, 0.228], ["Sb", 0.375, 0.625, 0.228], ["Sb", 0.625, 0.375, 0.228], ["Sb", 0.875, 0.125, 0.228], ["Sb", 0.625, 0.875, 0.228], ["Sb", 0.875, 0.625, 0.228], ["Ga", 0.0, 0.25, 0.1824], ["Ga", 0.25, 0.0, 0.1824], ["Ga", 0.0, 0.75, 0.1824], ["Ga", 0.25, 0.5, 0.1824], ["Ga", 0.5, 0.25, 0.1824], ["Ga", 0.75, 0.0, 0.1824], ["Ga", 0.5, 0.75, 0.1824], ["Ga", 0.75, 0.5, 0.1824], ["Sb", 0.125, 0.125, 0.1368], ["Sb", 0.375, 0.375, 0.1368], ["Sb", 0.125, 0.625, 0.1368], ["Sb", 0.375, 0.875, 0.1368], ["Sb", 0.625, 0.125, 0.1368], ["Sb", 0.875, 0.375, 0.1368], ["Sb", 0.625, 0.625, 0.1368], ["Sb", 0.875, 0.875, 0.1368], ["Ga", 0.9943, 0.0026, 0.0903], ["Ga", 0.2447, 0.2551, 0.0933], ["Ga", 0.9986, 0.5037, 0.0916], ["Ga", 0.2528, 0.75, 0.0917], ["Ga", 0.5057, 0.9949, 0.0923], ["Ga", 0.749, 0.2492, 0.0896], ["Ga", 0.4888, 0.5136, 0.0899], ["Ga", 0.7538, 0.7472, 0.0918], ["Sb", 0.1164, 0.3727, 0.0474], ["Sb", 0.3805, 0.1345, 0.052], ["Sb", 0.1332, 0.8838, 0.0492], ["Sb", 0.3591, 0.6285, 0.0418], ["Sb", 0.6344, 0.3976, 0.0493], ["Sb", 0.8577, 0.111, 0.0426], ["Sb", 0.6204, 0.8594, 0.047], ["Sb", 0.8843, 0.6334, 0.0444], ["Ga", 0.9559, 0.2705, 0.0064], ["Ga", 0.2519, 0.0181, 0.0072], ["Ga", 0.0228, 0.7536, 0.0033], ["Ga", 0.2558, 0.4554, 0.9947], ["Ga", 0.4791, 0.2955, 0.0155], ["Ga", 0.7052, 0.0025, 0.9988], ["Ga", 0.5018, 0.7426, 0.9938], ["Ga", 0.7827, 0.4891, 0.0005], ["O", 0.1115, 0.792, 0.9047], ["Ta", 0.3946, 0.0836, 0.7852], ["O", 0.2487, 0.6589, 0.6609], ["Ta", 0.6957, 0.8934, 0.6665], ["Ta", 0.4722, 0.0285, 0.9448], ["O", 0.9901, 0.8929, 0.6471], ["O", 0.285, 0.7117, 0.7437], ["O", 0.9394, 0.6627, 0.9314], ["Ta", 0.1942, 0.6671, 0.925], ["O", 0.3251, 0.2577, 0.6775], ["Ta", 0.8448, 0.3481, 0.7527], ["O", 0.3433, 0.4421, 0.6463], ["Ta", 0.5462, 0.6955, 0.5991], ["Ta", 0.9209, 0.968, 0.606], ["Ta", 0.4241, 0.702, 0.8697], ["O", 0.5338, 0.6055, 0.9652], ["O", 0.5082, 0.7262, 0.7531], ["O", 0.88, 0.7588, 0.8692], ["O", 0.4923, 0.3869, 0.8413], ["O", 0.3745, 0.7243, 0.591], ["Ta", 0.139, 0.2248, 0.9466], ["Ta", 0.7326, 0.6128, 0.5289], ["O", 0.0971, 0.0349, 0.5825], ["O", 0.5423, 0.5774, 0.7992], ["O", 0.572, 0.0756, 0.9826], ["O", 0.364, 0.7138, 0.8205], ["O", 0.9326, 0.287, 0.7879], ["O", 0.0794, 0.762, 0.6998], ["Ta", 0.1513, 0.0691, 0.7178], ["O", 0.9919, 0.2484, 0.9531], ["O", 0.4605, 0.4674, 0.4965], ["Ta", 0.3917, 0.6266, 0.7697], ["O", 0.4979, 0.2481, 0.6232], ["O", 0.3281, 0.1161, 0.6114], ["O", 0.4767, 0.6306, 0.6462], ["O", 0.7959, 0.0939, 0.8356], ["O", 0.772, 0.7684, 0.5112], ["O", 0.8398, 0.3658, 0.5782], ["Ta", 0.647, 0.1474, 0.5208], ["Ta", 0.6885, 0.5711, 0.8099], ["Ta", 0.3675, 0.3578, 0.8081], ["O", 0.7417, 0.1795, 0.6182], ["O", 0.6564, 0.4793, 0.5336], ["Ta", 0.4508, 0.5005, 0.9411], ["O", 0.853, 0.2579, 0.7053], ["Ta", 0.3645, 0.3993, 0.702], ["O", 0.817, 0.8106, 0.6858], ["O", 0.6171, 0.7872, 0.638], ["O", 0.4054, 0.4056, 0.988], ["O", 0.8668, 0.8754, 0.4606], ["O", 0.6109, 0.1896, 0.8739], ["O", 0.9591, 0.908, 0.8182], ["Ta", 0.0958, 0.3555, 0.754], ["O", 0.9287, 0.7914, 0.7556], ["O", 0.7713, 0.5075, 0.9466], ["O", 0.5806, 0.0041, 0.6494], ["Ta", 0.4821, 0.8618, 0.7333], ["O", 0.173, 0.0787, 0.664], ["O", 0.4049, 0.9309, 0.7747], ["Ta", 0.1845, 0.2037, 0.8462], ["O", 0.5511, 0.7754, 0.8737], ["O", 0.0804, 0.4577, 0.7977], ["O", 0.7657, 0.6997, 0.8009], ["O", 0.215, 0.2958, 0.7987], ["O", 0.2257, 0.8764, 0.6448], ["Ta", 0.5119, 0.421, 0.5447], ["O", 0.2102, 0.3538, 0.9554], ["O", 0.2977, 0.9277, 0.5705], ["O", 0.8981, 0.0562, 0.5561], ["O", 0.7872, 0.0221, 0.6916], ["O", 0.9194, 0.8555, 0.5636], ["O", 0.4968, 0.5461, 0.5796], ["O", 0.9377, 0.1061, 0.6375], ["O", 0.5137, 0.3708, 0.9203], ["Ta", 0.6485, 0.0487, 0.8528], ["O", 0.1974, 0.297, 0.5986], ["O", 0.0908, 0.2086, 0.7354], ["O", 0.7241, 0.7196, 0.9232], ["O", 0.2087, 0.9234, 0.7241], ["O", 0.4281, 0.1593, 0.9207], ["Ta", 0.2107, 0.4027, 0.5581], ["O", 0.2595, 0.5365, 0.5781], ["Ta", 0.2334, 0.7907, 0.6959], ["O", 0.0953, 0.3475, 0.8662], ["O", 0.9136, 0.502, 0.8736], ["O", 0.2709, 0.0914, 0.8267], ["O", 0.2999, 0.5533, 0.9493], ["O", 0.5726, 0.2784, 0.5387], ["O", 0.5182, 0.3676, 0.6949], ["Ta", 0.8183, 0.1521, 0.6676], ["O", 0.7674, 0.2285, 0.5028], ["O", 0.7276, 0.0018, 0.516], ["O", 0.1475, 0.5698, 0.886], ["O", 0.1599, 0.1327, 0.4992], ["O", 0.2152, 0.4072, 0.7257], ["O", 0.6525, 0.6265, 0.4765], ["O", 0.0624, 0.445, 0.5578], ["Ta", 0.2247, 0.0004, 0.6141], ["O", 0.9869, 0.9994, 0.4961], ["O", 0.7775, 0.9441, 0.619], ["O", 0.5243, 0.8493, 0.9529], ["O", 0.1782, 0.1514, 0.9004], ["Ta", 0.9127, 0.7524, 0.8098], ["O", 0.5504, 0.9883, 0.8972], ["O", 0.2856, 0.7361, 0.5107], ["O", 0.2357, 0.3491, 0.5071], ["O", 0.4418, 0.5596, 0.8881], ["O", 0.6887, 0.2883, 0.7565], ["Ta", 0.9245, 0.3978, 0.5389], ["O", 0.5262, 0.7872, 0.5524], ["O", 0.6204, 0.9019, 0.7177], ["O", 0.7327, 0.9378, 0.9506], ["O", 0.3177, 0.2944, 0.865], ["O", 0.0432, 0.13, 0.8367], ["Ta", 0.8509, 0.9166, 0.5176], ["O", 0.3228, 0.7457, 0.9091], ["O", 0.8435, 0.3599, 0.0091], ["Ta", 0.0522, 0.4866, 0.8511], ["Ta", 0.343, 0.2691, 0.6219], ["Ta", 0.3777, 0.8269, 0.5395], ["Ta", 0.0422, 0.1078, 0.5338], ["O", 0.6894, 0.6552, 0.5799], ["Ta", 0.9643, 0.8163, 0.9139], ["Ta", 0.3394, 0.5973, 0.6237], ["O", 0.1318, 0.6759, 0.975], ["O", 0.7059, 0.561, 0.8643], ["Ta", 0.5977, 0.132, 0.6214], ["O", 0.4176, 0.3269, 0.7561], ["O", 0.5591, 0.0254, 0.8123], ["Ta", 0.9323, 0.0317, 0.8465], ["O", 0.8694, 0.5515, 0.5293], ["O", 0.5613, 0.1137, 0.4786], ["O", 0.342, 0.9764, 0.9661], ["O", 0.4974, 0.1244, 0.7436], ["O", 0.9712, 0.4207, 0.7297], ["O", 0.0078, 0.6444, 0.8201], ["Ta", 0.4779, 0.2677, 0.8783], ["O", 0.3295, 0.504, 0.8004], ["O", 0.1055, 0.5897, 0.4773], ["O", 0.4447, 0.2013, 0.8195], ["O", 0.9575, 0.849, 0.968], ["O", 0.1672, 0.1293, 0.9873], ["O", 0.4014, 0.5373, 0.7244], ["O", 0.7727, 0.4722, 0.7807], ["O", 0.5889, 0.0818, 0.5694], ["O", 0.7223, 0.9156, 0.8689], ["O", 0.0102, 0.9944, 0.7222], ["O", 0.9965, 0.2484, 0.534], ["Ta", 0.817, 0.5959, 0.9064], ["Ta", 0.5719, 0.2493, 0.725], ["O", 0.4211, 0.9207, 0.4988], ["Ta", 0.6532, 0.8511, 0.9146], ["O", 0.3794, 0.3568, 0.5713], ["O", 0.3934, 0.8403, 0.6909], ["O", 0.6467, 0.189, 0.6829], ["Ta", 0.9595, 0.8558, 0.7041], ["O", 0.9092, 0.3941, 0.4767], ["O", 0.9464, 0.9715, 0.897], ["O", 0.281, 0.1093, 0.7489]]}, "structure_after_r2scan": {"lattice_angstrom": [[12.272, 0.0, 0.0], [0.0, 12.272, 0.0], [0.0, 0.0, 33.644]], "sites_fractional": [["Ga", 0.9829, 0.9648, 0.438], ["Ga", 0.2234, 0.2368, 0.4646], ["Ga", 0.0096, 0.503, 0.4487], ["Ga", 0.2217, 0.6786, 0.4632], ["Ga", 0.485, 0.9929, 0.4556], ["Ga", 0.8098, 0.2878, 0.4541], ["Ga", 0.5455, 0.5287, 0.4535], ["Ga", 0.7542, 0.7547, 0.4521], ["Sb", 0.1272, 0.3636, 0.4092], ["Sb", 0.3622, 0.1273, 0.415], ["Sb", 0.1432, 0.8516, 0.4123], ["Sb", 0.3809, 0.6183, 0.4127], ["Sb", 0.6415, 0.373, 0.4126], ["Sb", 0.8796, 0.1283, 0.4061], ["Sb", 0.6184, 0.8755, 0.4111], ["Sb", 0.8756, 0.6258, 0.4078], ["Ga", 0.0027, 0.2505, 0.3618], ["Ga", 0.2483, 0.9982, 0.3663], ["Ga", 0.0036, 0.7508, 0.3644], ["Ga", 0.2536, 0.496, 0.3658], ["Ga", 0.4994, 0.2485, 0.3683], ["Ga", 0.7453, 0.9994, 0.3649], ["Ga", 0.4963, 0.7494, 0.3652], ["Ga", 0.7507, 0.4998, 0.3639], ["Sb", 0.125, 0.125, 0.3192], ["Sb", 0.375, 0.375, 0.3192], ["Sb", 0.125, 0.625, 0.3192], ["Sb", 0.375, 0.875, 0.3192], ["Sb", 0.625, 0.125, 0.3192], ["Sb", 0.875, 0.375, 0.3192], ["Sb", 0.625, 0.625, 0.3192], ["Sb", 0.875, 0.875, 0.3192], ["Ga", 0.0, 0.0, 0.2736], ["Ga", 0.25, 0.25, 0.2736], ["Ga", 0.0, 0.5, 0.2736], ["Ga", 0.25, 0.75, 0.2736], ["Ga", 0.5, 0.0, 0.2736], ["Ga", 0.75, 0.25, 0.2736], ["Ga", 0.5, 0.5, 0.2736], ["Ga", 0.75, 0.75, 0.2736], ["Sb", 0.125, 0.375, 0.228], ["Sb", 0.375, 0.125, 0.228], ["Sb", 0.125, 0.875, 0.228], ["Sb", 0.375, 0.625, 0.228], ["Sb", 0.625, 0.375, 0.228], ["Sb", 0.875, 0.125, 0.228], ["Sb", 0.625, 0.875, 0.228], ["Sb", 0.875, 0.625, 0.228], ["Ga", 0.0, 0.25, 0.1824], ["Ga", 0.25, 0.0, 0.1824], ["Ga", 0.0, 0.75, 0.1824], ["Ga", 0.25, 0.5, 0.1824], ["Ga", 0.5, 0.25, 0.1824], ["Ga", 0.75, 0.0, 0.1824], ["Ga", 0.5, 0.75, 0.1824], ["Ga", 0.75, 0.5, 0.1824], ["Sb", 0.125, 0.125, 0.1368], ["Sb", 0.375, 0.375, 0.1368], ["Sb", 0.125, 0.625, 0.1368], ["Sb", 0.375, 0.875, 0.1368], ["Sb", 0.625, 0.125, 0.1368], ["Sb", 0.875, 0.375, 0.1368], ["Sb", 0.625, 0.625, 0.1368], ["Sb", 0.875, 0.875, 0.1368], ["Ga", 0.9929, 0.003, 0.0898], ["Ga", 0.2459, 0.2541, 0.0936], ["Ga", 0.9995, 0.5021, 0.0904], ["Ga", 0.2476, 0.7564, 0.0906], ["Ga", 0.5028, 0.996, 0.0919], ["Ga", 0.7495, 0.2492, 0.0896], ["Ga", 0.488, 0.5137, 0.0899], ["Ga", 0.7548, 0.7468, 0.0916], ["Sb", 0.1157, 0.3649, 0.0471], ["Sb", 0.3752, 0.1317, 0.05], ["Sb", 0.1326, 0.8938, 0.045], ["Sb", 0.3529, 0.6266, 0.0408], ["Sb", 0.6326, 0.3961, 0.0484], ["Sb", 0.8538, 0.1093, 0.0411], ["Sb", 0.6153, 0.8545, 0.0471], ["Sb", 0.8847, 0.6348, 0.0432], ["Ga", 0.958, 0.2653, 0.005], ["Ga", 0.2412, 0.0373, 0.0], ["Ga", 0.0234, 0.7553, 0.0019], ["Ga", 0.2519, 0.4554, 0.9956], ["Ga", 0.4744, 0.2941, 0.0165], ["Ga", 0.7032, 0.994, 0.9989], ["Ga", 0.4983, 0.7366, 0.9938], ["Ga", 0.7822, 0.4856, 0.0011], ["O", 0.1084, 0.7796, 0.9001], ["Ta", 0.411, 0.0603, 0.7816], ["O", 0.2619, 0.64, 0.6572], ["Ta", 0.7041, 0.8871, 0.6645], ["Ta", 0.4718, 0.0134, 0.9442], ["O", 0.0003, 0.8791, 0.6446], ["O", 0.3033, 0.6992, 0.7397], ["O", 0.9407, 0.6471, 0.9272], ["Ta", 0.1929, 0.6592, 0.9234], ["O", 0.322, 0.2413, 0.6732], ["Ta", 0.8495, 0.3263, 0.7509], ["O", 0.3468, 0.4256, 0.6432], ["Ta", 0.5575, 0.6863, 0.5973], ["Ta", 0.9316, 0.9551, 0.6034], ["Ta", 0.424, 0.6903, 0.8679], ["O", 0.5331, 0.6002, 0.9648], ["O", 0.5228, 0.6977, 0.7465], ["O", 0.8799, 0.7414, 0.8642], ["O", 0.4949, 0.3687, 0.8387], ["O", 0.3868, 0.7151, 0.5899], ["Ta", 0.1276, 0.2472, 0.9357], ["Ta", 0.7383, 0.6066, 0.5255], ["O", 0.1022, 0.0225, 0.5801], ["O", 0.5506, 0.5483, 0.7927], ["O", 0.568, 0.063, 0.9821], ["O", 0.3764, 0.6912, 0.8165], ["O", 0.9268, 0.2467, 0.7839], ["O", 0.0925, 0.7398, 0.6947], ["Ta", 0.1606, 0.0461, 0.7161], ["O", 0.9837, 0.2532, 0.9508], ["O", 0.4646, 0.4597, 0.4939], ["Ta", 0.4034, 0.6051, 0.7663], ["O", 0.4986, 0.2366, 0.6194], ["O", 0.3294, 0.1045, 0.6076], ["O", 0.4902, 0.615, 0.6436], ["O", 0.8011, 0.0768, 0.8336], ["O", 0.7772, 0.7638, 0.509], ["O", 0.8447, 0.3669, 0.575], ["Ta", 0.6526, 0.1389, 0.5178], ["Ta", 0.6947, 0.5484, 0.8072], ["Ta", 0.3732, 0.3347, 0.8055], ["O", 0.7449, 0.1705, 0.613], ["O", 0.6615, 0.473, 0.5294], ["Ta", 0.4497, 0.4949, 0.9413], ["O", 0.8557, 0.2542, 0.6992], ["Ta", 0.3628, 0.3793, 0.6995], ["O", 0.8259, 0.8038, 0.6839], ["O", 0.6269, 0.7796, 0.6354], ["O", 0.4005, 0.4002, 0.9869], ["O", 0.8724, 0.8722, 0.4584], ["O", 0.6155, 0.1788, 0.8713], ["O", 0.9545, 0.8874, 0.8122], ["Ta", 0.1022, 0.3263, 0.7565], ["O", 0.9428, 0.7622, 0.7515], ["O", 0.7677, 0.496, 0.9462], ["O", 0.5874, 0.9936, 0.6455], ["Ta", 0.49, 0.8349, 0.7291], ["O", 0.1805, 0.0593, 0.6625], ["O", 0.4199, 0.9063, 0.7712], ["Ta", 0.207, 0.1576, 0.8443], ["O", 0.5509, 0.7627, 0.8738], ["O", 0.0775, 0.4147, 0.8045], ["O", 0.7697, 0.6768, 0.7953], ["O", 0.2212, 0.2656, 0.7994], ["O", 0.2342, 0.8602, 0.6414], ["Ta", 0.5188, 0.4127, 0.5414], ["O", 0.1988, 0.3706, 0.9529], ["O", 0.3046, 0.9158, 0.5679], ["O", 0.9032, 0.0471, 0.5543], ["O", 0.7878, 0.0184, 0.6883], ["O", 0.9305, 0.8475, 0.5602], ["O", 0.5024, 0.5348, 0.5775], ["O", 0.9425, 0.0954, 0.6345], ["O", 0.5118, 0.3617, 0.9195], ["Ta", 0.6535, 0.036, 0.8516], ["O", 0.2012, 0.286, 0.5928], ["O", 0.0968, 0.1845, 0.7351], ["O", 0.7279, 0.7093, 0.9213], ["O", 0.2189, 0.9029, 0.7204], ["O", 0.4337, 0.1455, 0.9179], ["Ta", 0.2183, 0.3964, 0.5537], ["O", 0.2702, 0.5294, 0.5737], ["Ta", 0.2465, 0.7709, 0.6907], ["O", 0.0925, 0.3318, 0.8804], ["O", 0.9094, 0.4787, 0.8745], ["O", 0.2953, 0.0471, 0.8286], ["O", 0.3044, 0.5555, 0.9481], ["O", 0.5787, 0.2705, 0.5362], ["O", 0.516, 0.3499, 0.6908], ["Ta", 0.8214, 0.1454, 0.6626], ["O", 0.7728, 0.2211, 0.501], ["O", 0.7327, 0.995, 0.5129], ["O", 0.1464, 0.5563, 0.8858], ["O", 0.1633, 0.1285, 0.4973], ["O", 0.2181, 0.3819, 0.7273], ["O", 0.655, 0.6232, 0.4743], ["O", 0.0701, 0.4413, 0.5543], ["Ta", 0.2305, 0.986, 0.6109], ["O", 0.9902, 0.9981, 0.4934], ["O", 0.788, 0.9307, 0.6164], ["O", 0.5196, 0.8417, 0.9514], ["O", 0.1798, 0.1368, 0.8979], ["Ta", 0.9165, 0.727, 0.8059], ["O", 0.5551, 0.9784, 0.896], ["O", 0.2972, 0.7268, 0.508], ["O", 0.2413, 0.3453, 0.5026], ["O", 0.4425, 0.5495, 0.8871], ["O", 0.6905, 0.2738, 0.7519], ["Ta", 0.9316, 0.3946, 0.536], ["O", 0.5371, 0.7728, 0.5491], ["O", 0.6263, 0.8851, 0.715], ["O", 0.7298, 0.9264, 0.9508], ["O", 0.3259, 0.2704, 0.8622], ["O", 0.0628, 0.1015, 0.8296], ["Ta", 0.8574, 0.9117, 0.5152], ["O", 0.3179, 0.7394, 0.9042], ["O", 0.8622, 0.371, 0.0137], ["Ta", 0.0507, 0.4617, 0.856], ["Ta", 0.3437, 0.2583, 0.6176], ["Ta", 0.3882, 0.8162, 0.537], ["Ta", 0.0463, 0.1029, 0.532], ["O", 0.6978, 0.6425, 0.5777], ["Ta", 0.9621, 0.8019, 0.9094], ["Ta", 0.3547, 0.5812, 0.6195], ["O", 0.1319, 0.6761, 0.9729], ["O", 0.7067, 0.5479, 0.8619], ["Ta", 0.6006, 0.1224, 0.6176], ["O", 0.4218, 0.3062, 0.7522], ["O", 0.5676, 0.0088, 0.8102], ["Ta", 0.9401, 0.0142, 0.8397], ["O", 0.8762, 0.5479, 0.5245], ["O", 0.5684, 0.1094, 0.475], ["O", 0.336, 0.9742, 0.9637], ["O", 0.5042, 0.1033, 0.7383], ["O", 0.9814, 0.3993, 0.7331], ["O", 0.0068, 0.6167, 0.8181], ["Ta", 0.4835, 0.2563, 0.8794], ["O", 0.3362, 0.4809, 0.7957], ["O", 0.1107, 0.588, 0.4744], ["O", 0.4498, 0.1826, 0.8141], ["O", 0.9544, 0.8367, 0.9629], ["O", 0.1699, 0.1503, 0.9764], ["O", 0.4, 0.5183, 0.7199], ["O", 0.7838, 0.4466, 0.7821], ["O", 0.5898, 0.0715, 0.5657], ["O", 0.7244, 0.9017, 0.8686], ["O", 0.0182, 0.9713, 0.7205], ["O", 0.9979, 0.2426, 0.5318], ["Ta", 0.8145, 0.5809, 0.9054], ["Ta", 0.5734, 0.2343, 0.7212], ["O", 0.4309, 0.9126, 0.4972], ["Ta", 0.6535, 0.8407, 0.9141], ["O", 0.3832, 0.3468, 0.5674], ["O", 0.4047, 0.8224, 0.685], ["O", 0.6491, 0.1806, 0.6779], ["Ta", 0.9729, 0.8336, 0.7011], ["O", 0.913, 0.388, 0.4746], ["O", 0.952, 0.9566, 0.8901], ["O", 0.2878, 0.0859, 0.7492]]}, "definitions": "The barrier for holes is the channel's valence edge less the insulator's, and that for electrons is the insulator's conduction edge less the channel's. By our own rule, the glass's valence edge passes over one filled level for every 20 anions, which in oxides usually puts it 0.2 to 0.7 eV under the highest, and with nitrogen can put it further. Its conduction edge passes over up to as many empty levels that are spread over fewer than ten atoms.", "run_times": ["r²SCAN and HSE06 on the channel's crystal in our DFT code (8 atoms): 64 s on 16 vCPUs (AMD EPYC).", "melt, quench and vibrations of the glass with PET-MAD, 6 runs (98 atoms): 900 to 1,981 s each on 4 vCPUs (AMD EPYC, Intel Xeon).", "r²SCAN relaxation of the glass in our DFT code, 6 runs (98 atoms): 135 to 507 s each on 16 vCPUs (AMD EPYC, Intel Xeon).", "levels of the glass in our DFT code, once with HSE06 and twice with dielectric-dependent PBE0, 6 runs (98 atoms): 205 to 414 s each on 16 vCPUs (AMD EPYC).", "melt and quench of the insulator on the channel with PET-MAD, 10 runs (247 atoms): 1,082 to 1,344 s each on 16 vCPUs (AMD EPYC).", "r²SCAN relaxation of the stack in our DFT code, 10 runs (247 atoms): 300 to 1,404 s each on 16 vCPUs (AMD EPYC, Intel Xeon)."]}